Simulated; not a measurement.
{"formula": "La2InO2", "space_group": "I4/mmm", "property": "refractive index and optical absorption", "method": {"name": "r²SCAN by independent particles, moved to HSE06's gap, without excitons, local fields, phonons or spin–orbit coupling", "program": "dft", "known_error": "We have no test on magnets, and in our tests on 54 other crystals with direct gaps over 1.2 eV, it missed the refractive index measured below the gap by 3% on average."}, "notes": ["In a magnet one shift for all transitions is crude, and those within an ion's own shell, which colour many such crystals, are missing. r²SCAN misplaces the f levels of La, so the transitions from or to them are unreliable.", "Spin–orbit coupling, which is left out, may change the gap and this spectrum.", "The onsets share the error of HSE06's gap. We have no test on such magnets, and in our tests on 44 magnetic insulators of 3d metals HSE06 missed the measured gap by 0.7 eV on average.", "The remaining notes are on the crystal's structure and ground state.", "r²SCAN can choose the wrong magnetic order, or give one to a crystal that really has none."], "caution": "Some of these results are doubtful; see the notes after them.", "structure": {"cell": {"a": 4.119, "c": 14.016}, "sites": [["La", "4e", 0, 0, 0.3352], ["In", "2a", 0, 0, 0], ["O", "4d", 0, 0.5, 0.25]], "relaxed_in": "r²SCAN", "starting_structure": "a calculated one from the Alexandria database"}, "values": {"refractive_index_at_long_wavelengths": 6.22, "electronic_permittivity": 38.7, "refractive_index_at_589_nm": 2.33, "refractive_index_at_589_nm_by_polarisation": {"across c": 1.95, "along c": 3.15}, "birefringence_at_long_wavelengths": 4.145, "birefringence_at_589_nm": 1.284, "abbe_number": null, "onset_of_direct_absorption_at_1_per_μm_eV": 0.27, "onset_above_band_gap_eV": 0.13, "onset_of_direct_absorption_at_10_per_μm_eV": 0.43, "efficiency_of_an_ideal_solar_cell_0.5_μm_thick_by_direct_absorption_percent": 0.5}, "ground_state": {"method": "r²SCAN", "program": "dft", "energy_above_hull_meV_per_atom": 20, "magnetic_order": "antiferromagnetic"}, "notes_on_the_results": {"notes": ["Every transition is moved down by 0.19 eV, which makes the least direct gap 0.18 eV, as in HSE06. The band gap in HSE06 is 0.14 eV, and without phonons nothing is absorbed between the two.", "The transition across r²SCAN's least direct gap is weak: its Kane energy 2|p|²/m is 0.29 eV, as a mean over polarisations (0.36 across c and 0.16 along c). The first transition at that point whose mean Kane energy is 1 eV or more lies 0.09 eV higher.", "Some polarisation reaches 1 per μm at 0.27 eV, and at 0.41 eV all of them do, a spread of 0.14 eV. By axis, it is first reached at 0.27 eV across c and 0.41 eV along c.", "Up to 7 eV, the mean ε₂, smoothed, has peaks of 61 at 0.6 eV, 8.9 at 2.9 eV, 6.4 at 4.4 eV and 4.5 at 6.2 eV.", "Light of 589 nm lies above the direct gap, so the index there is the real part of a complex one, which we haven't tested and which can change fast with the wavelength. The mean index rises by 0.6443 from 656 to 486 nm, for an Abbe number of 2.0, which doesn't count, since the crystal absorbs at or near those wavelengths.", "Sunlight (AM1.5G) offers 69.0 mA/cm² above the band gap of 0.14 eV, of which a film 500 nm thick on a mirror, with no reflection at its front, absorbs 68.9. With only the radiative loss of a perfect absorber with that gap, a film's efficiency would be 0.5%.", "The order of its spins splits polarisations that the given structure makes alike, so the spread of the onsets is unsure, and the birefringence may owe something to that order.", "Where absorption is strong near so narrow a direct gap, a small error in that gap changes the index greatly, even at long wavelengths. So the index, the permittivity and any birefringence may be far off.", "The remaining notes are on the crystal's structure and ground state.", "In r²SCAN, a gap as narrow as this crystal's is often half the real one, or less."]}, "run_times": {"this_property": ["HSE06 single point with band energies, 6 runs (10 atoms, 36 k-points, spin-polarised): from 22 s to 44 s (both of those: bands at 6 k-points) on 16 vCPUs (AMD EPYC), summing to 3.4 min.", "r²SCAN single point with independent-particle optics, 2 runs (10 atoms, 160 k-points, spin-polarised): 91 s (1 k-point for the optics, 61 empty bands) and 25 min (93 empty bands) on 4 vCPUs (AMD EPYC).", "Together these used 2.7 vCPU-hours."]}}